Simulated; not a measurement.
{"formula": "SrCuCmS3", "space_group": "Cmcm", "property": "electric field gradients and quadrupole couplings", "method": {"name": "r²SCAN", "program": "dft", "known_error": "In our tests on 74 crystals, none a known magnet or with a U, 83 quadrupole couplings lay typically 10% from the measured ones, but small ones can be far off, and in four salts with nearly degenerate d orbitals Fe's Mössbauer splittings were mostly 1.6 to 3 times too large."}, "notes": ["The gradients are for atoms at rest. Vzz is the tensor's principal value of largest size. A coupling is the size of eQVzz/h, for the isotope's tabulated quadrupole moment Q (Stone, IAEA, INDC(NDS)-0833, 2021). A site's number counts its element's sites in the structure's order.", "Spin–orbit coupling is left out, which can move the gradients at and beside Cm. In our tests it moved some heavy elements' by next to nothing, and Bi's in Bi₂Se₃ by over half.", "The gradients are those of the magnetic state, whose order, uneven filling of the orbitals or slight distortion can give a site a gradient or an asymmetry that the structure's symmetry forbids. Where it makes a site's atoms differ, the largest is given. An NQR line leaves out the hyperfine field of that order, which would split it.", "The remaining notes are on the crystal's structure and ground state.", "Nearly all the compounds of Cm from which the hull is built are copies of like elements' compounds, so a missing competing phase is likelier than usual.", "The gap in r²SCAN is typically 20 to 30% too narrow, by our tests.", "r²SCAN can choose the wrong magnetic order, or give one to a crystal that really has none."], "caution": "Some of these results are doubtful; see the notes after them.", "structure": {"cell": {"a": 3.978, "b": 13.018, "c": 10.439}, "sites": [["Sr", "4c", 0, 0.2512, 0.25], ["Cu", "4c", 0, 0.5273, 0.25], ["Cm", "4a", 0, 0, 0], ["S", "4c", 0, 0.924, 0.25], ["S", "8f", 0, 0.3623, 0.575]], "relaxed_in": "r²SCAN", "starting_structure": "a guess, made by putting other elements into another crystal's structure, with its cell estimated from like compounds, by learned potentials and a fit to DFT's volumes"}, "values": {"sites": {"Sr": {"Vzz_1e21_V_per_m2": 2.7, "asymmetry": 1.0, "isotope": "87Sr", "quadrupole_coupling_size_MHz": 19.9, "highest_NQR_line_MHz": 3.04}, "Cu": {"Vzz_1e21_V_per_m2": -1.36, "asymmetry": 0.83, "Vzz_axis": "along c", "isotope": "63Cu", "quadrupole_coupling_size_MHz": 7.23, "highest_NQR_line_MHz": 4.01}, "Cm": {"Vzz_1e21_V_per_m2": null}, "S1": {"Vzz_1e21_V_per_m2": 4.53, "asymmetry": 0.8, "isotope": "33S", "quadrupole_coupling_size_MHz": 7.6, "highest_NQR_line_MHz": 4.18}, "S2": {"Vzz_1e21_V_per_m2": 4.49, "asymmetry": 0.07, "isotope": "33S", "quadrupole_coupling_size_MHz": 7.53, "highest_NQR_line_MHz": 3.77}}}, "ground_state": {"method": "r²SCAN", "program": "dft", "energy_above_hull_meV_per_atom": 0, "magnetic_order": "antiferromagnetic"}, "notes_on_the_results": {"notes": ["In 10²¹ V/m², Vzz comes out as +7.52 (asymmetry 0.50) at Cm. That isn't given as a value, since the f shell may be partly filled, and this calculation can't be relied on for which of its orbitals are filled.", "By Löwdin's projections, Cu's d orbitals hold 9.76 electrons, and dxy + dx²−y² − (dxz + dyz)/2 − dz² is +0.02, with z along the axis of Vzz. These counts move charge from anions to cations, so they compare only between sites with like neighbours, and to about 0.03 electron. A positive imbalance makes Vzz more positive, but uneven p orbitals, which aren't counted, often outweigh it.", "Where the asymmetry is near 1, Vzz's sign and axis say little."]}, "run_times": {"this_property": ["r²SCAN single point with electric field gradients (24 atoms, 96 k-points, spin-polarised): 59 s on 16 vCPUs (Intel Xeon).", "r²SCAN single point (24 atoms, 96 k-points, spin-polarised): 71 s on 16 vCPUs (Intel Xeon).", "Together these used 35 vCPU-minutes."]}}